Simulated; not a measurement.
{"material": "Cd₀.₅Mg₀.₅S₀.₆₂₅Se₀.₃₇₅/InP on InP(110)", "family": "junctions between semiconductors of different families", "design": {"substrate": "InP", "face": "110", "first": "Cd0.5Mg0.5S0.625Se0.375", "second": "InP"}, "junction": "Cd₀.₅Mg₀.₅S₀.₆₂₅Se₀.₃₇₅/InP on InP(110)", "substrate": "InP", "face": "110", "method": "VASP. Each layer is strained to the substrate's lattice and relaxed in r²SCAN+rVV10. Its band edges are HSE06's, plus the shift that spin–orbit coupling gives the valence edge in r²SCAN. A superlattice of the two, relaxed in r²SCAN, lines them up. An alloy's conduction edge is the centre of its lowest unfolded valley. Its valence edge comes from the centre of its cell's three top levels, split again by the standard three-band formula, with its parents' calculated splitting under this strain and the cell's own strength of spin–orbit coupling.", "check_against_measurements": {"summary": "Against 14 measured junctions between families, the barrier for holes missed by 0.38 eV on average and by up to 0.75. Ten have germanium or its tin alloy as one side, six of them from one laboratory, and all ten steps came out too large in size. Only two join a III–V to a II–VI, and both came out about 0.2 eV too small. The other two, with silicon and copper chloride, came out 0.6 eV too small, and silicon-rich layers were left out of these rules after that was seen. Ten were measured on (001), where the offset depends on the interface's make-up, and all were calculated on (110). Barriers for electrons missed by 0.34 on average, their changes were no better than predicting none, and the gaps weren't scored.", "properties": {"barrier for holes": {"bar": "missed, with values 0.38 eV off on average against a bar of 0.34, though its error in a change is 0.17 where predicting no change has 0.49", "least_change_taken_as_resolved": "0.65 eV"}}, "failed": {"barrier for electrons": "an error in a change of 0.34 eV, against a bar of 0.17 and 0.33 for predicting no change"}}, "limits": "The atoms are at rest and the interfaces abrupt. Each layer is taken as coherent and uniform, whether or not it could be grown so. This method's gaps are mostly too small, by up to about 0.3 eV in cubic III–V compounds, 0.5 in cubic II–VI ones and 0.9 in ZnO, so it can close a narrow gap that is really open. Real interfaces between families mix and dope each other, which is left out. Against the centre of the top levels in cells of 256 atoms, in r²SCAN without spin–orbit coupling, an alloy's valence edge was mostly within 0.04 eV, but up to 0.12 too low in alloys of very unlike anions, whose highest, partly localised level lay up to 0.18 above it. The small cell also mixes the valleys, so the conduction edge can lie 0.3 eV above the cell's lowest level, and is then uncertain by about 0.1.", "definition": "A barrier is the step in energy that a carrier meets in passing from the first layer into the second, as the mean of the superlattice's two interfaces. For electrons it is the second layer's conduction edge less the first's, and for holes the first layer's valence edge less the second's.", "barriers_eV": {"HSE06": {"electrons": -0.185, "holes": -1.157}, "HSE06 with spin–orbit coupling": {"electrons": -0.185, "holes": -1.128}}, "alignment_as_calculated": "of type I, with both carriers in the second layer, though its smaller barrier is near enough to zero for the method's error to change the type", "first_layer": {"material": "Cd0.5Mg0.5S0.625Se0.375", "cell": "one special quasirandom structure of 32 atoms", "unstrained_a_by_Vegards_law_A": 5.856, "mean_strain_in_plane_percent": 0.5, "strain_along_growth_axis_percent": -0.53, "mean_tensile_stress_in_plane_GPa": 0.6, "mean_bond_lengths_A": {"Cd–S": 2.552, "Cd–Se": 2.64, "Mg–S": 2.46, "Mg–Se": 2.563}, "band_gap_eV": {"HSE06": 2.753, "HSE06 with spin–orbit coupling": 2.697}, "HSE06_valleys_above_conduction_edge_eV": {"Γ": [0.0], "X": [1.55, 1.55, 1.54], "Δ": [1.7, 1.7, 1.68], "L": [1.7, 1.7, 1.73, 1.72]}, "splitting_of_top_two_valence_bands_from_its_parents_under_this_strain_eV": 0.032, "small_cells_own_highest_level_above_the_valence_edge_eV": 0.078, "structure_before_relaxing": {"cell_A": [[8.323, 0.0, 0.0], [0.0, 11.77, 0.0], [0.0, 0.0, 8.257]], "symbols": ["Cd", "S", "Cd", "Se", "Cd", "S", "Cd", "S", "Cd", "S", "Cd", "Se", "Mg", "S", "Mg", "S", "Cd", "S", "Cd", "Se", "Mg", "Se", "Mg", "S", "Mg", "S", "Mg", "Se", "Mg", "Se", "Mg", "S"], "positions_A": [[0.0, 0.0, 1.032], [0.0, 1.471, 3.096], [2.081, 2.942, 3.096], [2.081, 4.414, 1.032], [0.0, 0.0, 5.161], [0.0, 1.471, 7.225], [2.081, 2.942, 7.225], [2.081, 4.414, 5.161], [0.0, 5.885, 1.032], [0.0, 7.356, 3.096], [2.081, 8.828, 3.096], [2.081, 10.299, 1.032], [0.0, 5.885, 5.161], [0.0, 7.356, 7.225], [2.081, 8.828, 7.225], [2.081, 10.299, 5.161], [4.161, 0.0, 1.032], [4.161, 1.471, 3.096], [6.242, 2.942, 3.096], [6.242, 4.414, 1.032], [4.161, 0.0, 5.161], [4.161, 1.471, 7.225], [6.242, 2.942, 7.225], [6.242, 4.414, 5.161], [4.161, 5.885, 1.032], [4.161, 7.356, 3.096], [6.242, 8.828, 3.096], [6.242, 10.299, 1.032], [4.161, 5.885, 5.161], [4.161, 7.356, 7.225], [6.242, 8.828, 7.225], [6.242, 10.299, 5.161]]}, "structure_after_relaxing": {"cell_A": [[8.323, 0.0, 0.0], [0.0, 11.77, 0.0], [0.0, 0.0, 8.238]], "symbols": ["Cd", "S", "Cd", "Se", "Cd", "S", "Cd", "S", "Cd", "S", "Cd", "Se", "Mg", "S", "Mg", "S", "Cd", "S", "Cd", "Se", "Mg", "Se", "Mg", "S", "Mg", "S", "Mg", "Se", "Mg", "Se", "Mg", "S"], "positions_A": [[-0.016, 0.092, 1.025], [-0.004, 1.474, 3.149], [2.092, 2.909, 3.183], [2.102, 4.476, 1.059], [-0.02, -0.073, 5.169], [-0.055, 1.535, 7.161], [2.054, 2.969, 7.131], [2.067, 4.554, 5.131], [-0.037, 6.024, 1.023], [-0.059, 7.368, 3.19], [2.097, 8.739, 3.167], [2.062, 10.239, 0.995], [-0.003, 5.897, 5.149], [-0.009, 7.41, 7.101], [2.026, 8.781, 7.126], [2.111, 10.286, 5.199], [4.184, 0.034, 1.057], [4.162, 1.415, 3.193], [6.23, 2.925, 3.192], [6.191, 4.415, 1.009], [4.162, -0.136, 5.093], [4.231, 1.477, 7.089], [6.3, 2.996, 7.123], [6.268, 4.505, 5.197], [4.165, 5.971, 1.087], [4.233, 7.31, 3.139], [6.241, 8.759, 3.152], [6.269, 10.185, 1.028], [4.175, 5.827, 5.107], [4.166, 7.362, 7.171], [6.292, 8.815, 7.098], [6.195, 10.24, 5.111]]}}, "second_layer": {"material": "InP", "cell": "four atoms", "unstrained_a_by_Vegards_law_A": 5.885, "mean_strain_in_plane_percent": 0.0, "strain_along_growth_axis_percent": -0.0, "mean_tensile_stress_in_plane_GPa": -0.0, "mean_bond_lengths_A": {"In–P": 2.548}, "band_gap_eV": {"HSE06": 1.411, "HSE06 with spin–orbit coupling": 1.384}, "HSE06_valleys_above_conduction_edge_eV": {"Γ": [0.0], "L": [0.81, 0.81, 0.81, 0.81], "X": [0.97, 0.97, 0.97], "Δ": [1.04, 1.04, 1.04]}, "r2SCAN_splitting_of_top_two_valence_bands_eV": 0.0, "structure_before_relaxing": {"cell_A": [[4.161, 0.0, 0.0], [0.0, 5.885, 0.0], [0.0, 0.0, 4.161]], "symbols": ["In", "P", "In", "P"], "positions_A": [[0.0, 0.0, 1.04], [0.0, 1.471, 3.121], [2.081, 2.942, 3.121], [2.081, 4.414, 1.04]]}, "structure_after_relaxing": {"cell_A": [[4.161, 0.0, 0.0], [0.0, 5.885, 0.0], [0.0, 0.0, 4.161]], "symbols": ["In", "P", "In", "P"], "positions_A": [[0.0, 0.0, 1.04], [0.0, 1.471, 3.121], [2.081, 2.942, 3.121], [2.081, 4.414, 1.04]]}}, "superlattice_before_relaxing": {"cell_A": [[8.323, 0.0, 0.0], [0.0, 11.77, 0.0], [0.0, 0.0, 33.121]], "symbols": ["Cd", "S", "Cd", "Se", "Cd", "S", "Cd", "S", "Cd", "S", "Cd", "Se", "Mg", "S", "Mg", "S", "Cd", "S", "Cd", "Se", "Mg", "Se", "Mg", "S", "Mg", "S", "Mg", "Se", "Mg", "Se", "Mg", "S", "Cd", "S", "Cd", "Se", "Cd", "S", "Cd", "S", "Cd", "S", "Cd", "Se", "Mg", "S", "Mg", "S", "Cd", "S", "Cd", "Se", "Mg", "Se", "Mg", "S", "Mg", "S", "Mg", "Se", "Mg", "Se", "Mg", "S", "In", "P", "In", "P", "In", "P", "In", "P", "In", "P", "In", "P", "In", "P", "In", "P", "In", "P", "In", "P", "In", "P", "In", "P", "In", "P", "In", "P", "In", "P", "In", "P", "In", "P", "In", "P", "In", "P", "In", "P", "In", "P", "In", "P", "In", "P", "In", "P", "In", "P", "In", "P", "In", "P", "In", "P", "In", "P", "In", "P", "In", "P", "In", "P"], "positions_A": [[8.306, 0.092, 1.025], [8.319, 1.474, 3.149], [2.092, 2.909, 3.183], [2.102, 4.476, 1.059], [8.303, 11.697, 5.169], [8.268, 1.535, 7.161], [2.054, 2.969, 7.131], [2.067, 4.554, 5.131], [8.286, 6.024, 1.023], [8.263, 7.368, 3.19], [2.097, 8.739, 3.167], [2.062, 10.239, 0.995], [8.32, 5.897, 5.149], [8.313, 7.41, 7.101], [2.026, 8.781, 7.126], [2.111, 10.286, 5.199], [4.184, 0.034, 1.057], [4.162, 1.415, 3.193], [6.23, 2.925, 3.192], [6.191, 4.415, 1.009], [4.162, 11.634, 5.093], [4.231, 1.477, 7.089], [6.3, 2.996, 7.123], [6.268, 4.505, 5.197], [4.165, 5.971, 1.087], [4.233, 7.31, 3.139], [6.241, 8.759, 3.152], [6.269, 10.185, 1.028], [4.175, 5.827, 5.107], [4.166, 7.362, 7.171], [6.292, 8.815, 7.098], [6.195, 10.24, 5.111], [8.306, 0.092, 9.263], [8.319, 1.474, 11.387], [2.092, 2.909, 11.421], [2.102, 4.476, 9.296], [8.303, 11.697, 13.406], [8.268, 1.535, 15.399], [2.054, 2.969, 15.369], [2.067, 4.554, 13.368], [8.286, 6.024, 9.26], [8.263, 7.368, 11.428], [2.097, 8.739, 11.405], [2.062, 10.239, 9.233], [8.32, 5.897, 13.387], [8.313, 7.41, 15.339], [2.026, 8.781, 15.363], [2.111, 10.286, 13.436], [4.184, 0.034, 9.294], [4.162, 1.415, 11.431], [6.23, 2.925, 11.43], [6.191, 4.415, 9.247], [4.162, 11.634, 13.33], [4.231, 1.477, 15.327], [6.3, 2.996, 15.36], [6.268, 4.505, 13.435], [4.165, 5.971, 9.324], [4.233, 7.31, 11.377], [6.241, 8.759, 11.389], [6.269, 10.185, 9.265], [4.175, 5.827, 13.345], [4.166, 7.362, 15.408], [6.292, 8.815, 15.335], [6.195, 10.24, 13.348], [0.0, 0.0, 17.516], [0.0, 1.471, 19.596], [2.081, 2.942, 19.596], [2.081, 4.414, 17.516], [0.0, 0.0, 21.677], [0.0, 1.471, 23.758], [2.081, 2.942, 23.758], [2.081, 4.414, 21.677], [0.0, 0.0, 25.838], [0.0, 1.471, 27.919], [2.081, 2.942, 27.919], [2.081, 4.414, 25.838], [0.0, 0.0, 30.0], [0.0, 1.471, 32.08], [2.081, 2.942, 32.08], [2.081, 4.414, 30.0], [0.0, 5.885, 17.516], [0.0, 7.356, 19.596], [2.081, 8.828, 19.596], [2.081, 10.299, 17.516], [0.0, 5.885, 21.677], [0.0, 7.356, 23.758], [2.081, 8.828, 23.758], [2.081, 10.299, 21.677], [0.0, 5.885, 25.838], [0.0, 7.356, 27.919], [2.081, 8.828, 27.919], [2.081, 10.299, 25.838], [0.0, 5.885, 30.0], [0.0, 7.356, 32.08], [2.081, 8.828, 32.08], [2.081, 10.299, 30.0], [4.161, 0.0, 17.516], [4.161, 1.471, 19.596], [6.242, 2.942, 19.596], [6.242, 4.414, 17.516], [4.161, 0.0, 21.677], [4.161, 1.471, 23.758], [6.242, 2.942, 23.758], [6.242, 4.414, 21.677], [4.161, 0.0, 25.838], [4.161, 1.471, 27.919], [6.242, 2.942, 27.919], [6.242, 4.414, 25.838], [4.161, 0.0, 30.0], [4.161, 1.471, 32.08], [6.242, 2.942, 32.08], [6.242, 4.414, 30.0], [4.161, 5.885, 17.516], [4.161, 7.356, 19.596], [6.242, 8.828, 19.596], [6.242, 10.299, 17.516], [4.161, 5.885, 21.677], [4.161, 7.356, 23.758], [6.242, 8.828, 23.758], [6.242, 10.299, 21.677], [4.161, 5.885, 25.838], [4.161, 7.356, 27.919], [6.242, 8.828, 27.919], [6.242, 10.299, 25.838], [4.161, 5.885, 30.0], [4.161, 7.356, 32.08], [6.242, 8.828, 32.08], [6.242, 10.299, 30.0]]}, "superlattice_after_relaxing": {"cell_A": [[8.323, 0.0, 0.0], [0.0, 11.77, 0.0], [0.0, 0.0, 33.121]], "symbols": ["Cd", "S", "Cd", "Se", "Cd", "S", "Cd", "S", "Cd", "S", "Cd", "Se", "Mg", "S", "Mg", "S", "Cd", "S", "Cd", "Se", "Mg", "Se", "Mg", "S", "Mg", "S", "Mg", "Se", "Mg", "Se", "Mg", "S", "Cd", "S", "Cd", "Se", "Cd", "S", "Cd", "S", "Cd", "S", "Cd", "Se", "Mg", "S", "Mg", "S", "Cd", "S", "Cd", "Se", "Mg", "Se", "Mg", "S", "Mg", "S", "Mg", "Se", "Mg", "Se", "Mg", "S", "In", "P", "In", "P", "In", "P", "In", "P", "In", "P", "In", "P", "In", "P", "In", "P", "In", "P", "In", "P", "In", "P", "In", "P", "In", "P", "In", "P", "In", "P", "In", "P", "In", "P", "In", "P", "In", "P", "In", "P", "In", "P", "In", "P", "In", "P", "In", "P", "In", "P", "In", "P", "In", "P", "In", "P", "In", "P", "In", "P", "In", "P", "In", "P"], "positions_A": [[8.304, 0.078, 0.998], [8.321, 1.387, 3.193], [2.092, 2.821, 3.209], [2.12, 4.398, 1.068], [8.301, 11.61, 5.207], [8.267, 1.457, 7.197], [2.051, 2.9, 7.156], [2.066, 4.48, 5.149], [8.31, 6.005, 1.02], [8.258, 7.27, 3.252], [2.092, 8.634, 3.219], [2.082, 10.214, 1.086], [8.311, 5.801, 5.203], [8.317, 7.336, 7.136], [2.029, 8.711, 7.152], [2.12, 10.209, 5.231], [4.18, 0.086, 1.01], [4.162, 1.335, 3.246], [6.23, 2.827, 3.237], [6.196, 4.376, 1.075], [4.169, 11.56, 5.138], [4.227, 1.398, 7.132], [6.297, 2.901, 7.154], [6.265, 4.418, 5.239], [4.168, 5.948, 1.092], [4.232, 7.214, 3.184], [6.236, 8.652, 3.225], [6.241, 10.169, 1.139], [4.181, 5.739, 5.149], [4.161, 7.286, 7.195], [6.287, 8.723, 7.148], [6.191, 10.151, 5.164], [8.299, 0.008, 9.295], [8.318, 1.406, 11.412], [2.092, 2.844, 11.443], [2.115, 4.414, 9.318], [8.303, 11.622, 13.424], [8.278, 1.452, 15.437], [2.04, 2.984, 15.487], [2.065, 4.48, 13.393], [8.292, 5.955, 9.298], [8.257, 7.284, 11.479], [2.093, 8.654, 11.428], [2.058, 10.156, 9.258], [8.314, 5.806, 13.427], [8.319, 7.336, 15.394], [2.013, 8.785, 15.424], [2.118, 10.217, 13.444], [4.185, -0.054, 9.332], [4.162, 1.343, 11.461], [6.227, 2.858, 11.439], [6.194, 4.347, 9.258], [4.166, 11.569, 13.358], [4.209, 1.426, 15.348], [6.304, 2.931, 15.402], [6.264, 4.423, 13.457], [4.179, 5.908, 9.344], [4.234, 7.228, 11.4], [6.237, 8.669, 11.439], [6.267, 10.091, 9.31], [4.177, 5.739, 13.352], [4.161, 7.346, 15.372], [6.305, 8.792, 15.402], [6.192, 10.166, 13.372], [-0.006, -0.001, 17.569], [-0.002, 1.559, 19.568], [2.08, 3.025, 19.568], [2.069, 4.493, 17.501], [0.001, 0.081, 21.648], [0.001, 1.556, 23.726], [2.081, 3.027, 23.73], [2.085, 4.494, 21.652], [-0.001, 0.081, 25.805], [-0.001, 1.545, 27.89], [2.079, 3.02, 27.879], [2.08, 4.499, 25.809], [-0.0, 0.083, 29.983], [-0.002, 1.535, 32.067], [2.085, 2.956, 31.954], [2.083, 4.506, 29.953], [-0.024, 5.913, 17.566], [-0.001, 7.458, 19.572], [2.079, 8.933, 19.537], [2.064, 10.321, 17.414], [0.0, 5.962, 21.64], [0.0, 7.438, 23.719], [2.081, 8.909, 23.718], [2.084, 10.381, 21.639], [-0.001, 5.971, 25.803], [-0.0, 7.438, 27.886], [2.08, 8.91, 27.879], [2.08, 10.381, 25.8], [0.0, 5.97, 29.973], [-0.001, 7.415, 32.056], [2.103, 8.81, 31.952], [2.083, 10.385, 29.965], [4.167, -0.049, 17.571], [4.165, 1.552, 19.55], [6.244, 3.039, 19.54], [6.256, 4.434, 17.419], [4.162, 0.09, 21.642], [4.162, 1.556, 23.725], [6.242, 3.027, 23.719], [6.239, 4.493, 21.636], [4.162, 0.079, 25.801], [4.161, 1.55, 27.883], [6.243, 3.021, 27.875], [6.243, 4.497, 25.801], [4.16, 0.086, 29.97], [4.162, 1.522, 32.064], [6.236, 2.954, 31.946], [6.238, 4.508, 29.949], [4.186, 5.871, 17.595], [4.164, 7.456, 19.575], [6.245, 8.934, 19.546], [6.258, 10.306, 17.413], [4.162, 5.973, 21.651], [4.162, 7.439, 23.734], [6.242, 8.91, 23.722], [6.24, 10.384, 21.644], [4.162, 5.968, 25.816], [4.161, 7.438, 27.899], [6.242, 8.91, 27.889], [6.243, 10.379, 25.807], [4.16, 5.984, 29.997], [4.161, 7.359, 32.128], [6.218, 8.813, 31.967], [6.239, 10.386, 29.976]]}, "run_times": ["r²SCAN+rVV10 relaxation of a strained layer in VASP, 2 runs (4 to 32 atoms): 53 to 3,621 s each on 16 vCPUs (AMD EPYC, Intel Xeon).", "r²SCAN and HSE06 levels of a strained layer in VASP, 2 runs (4 to 32 atoms): 90 to 2,219 s each on 16 vCPUs (AMD EPYC, Intel Xeon).", "r²SCAN levels of a strained layer, without and with spin–orbit coupling, in VASP, 2 runs (4 to 32 atoms): 52 to 821 s each on 16 vCPUs (AMD EPYC, Intel Xeon).", "r²SCAN relaxation of the superlattice in VASP (128 atoms): 4,272 s on 60 vCPUs (AMD EPYC)."]}